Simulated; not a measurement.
{"formula": "KEuHgBi", "space_group": "F-43m", "property": "Bader charges", "method": {"name": "r²SCAN+rVV10, with Bader's analysis of the density", "program": "our DFT code", "known_error": "In our tests on over 100 crystals, our DFT code's and VASP's mean charges of an element differed by 0.01 e in the median, and by about 0.3 e at most, in perchlorates, where our DFT code's match a calculation with all the electrons."}, "notes": ["A Bader charge is not an oxidation state: in a salt it's usually smaller, and in an alloy it also counts how the atoms share the space.", "Our own script averages the atoms' charges, and gives any maximum of the density on a bond between two like atoms of a non-metal or metalloid to those atoms.", "The values leave out spin–orbit coupling.", "The remaining notes are on the crystal's structure and ground state.", "r²SCAN can make the volume of a compound of divalent Eu 5% too small.", "r²SCAN puts europium's filled 4f states too high, so the real gap may be much wider than r²SCAN's.", "The ground state's two gaps alone don't show whether spin–orbit coupling has inverted the bands.", "r²SCAN+rVV10 can choose the wrong magnetic order, or give one to a crystal that really has none."], "values": {"mean_charges_e": {"K": 0.7, "Eu": 1.28, "Hg": -0.55, "Bi": -1.44}, "mean_basin_volumes_Å3": {"K": 19.6, "Eu": 24.1, "Hg": 36.3, "Bi": 48.5}}, "structure": {"cell": {"a": 8.01}, "sites": [["K", "4a", 0, 0, 0], ["Eu", "4b", 0.5, 0.5, 0.5], ["Hg", "4c", 0.25, 0.25, 0.25], ["Bi", "4d", 0.75, 0.75, 0.75]], "relaxed_in": "r²SCAN+rVV10", "starting_structure": "a calculated one from the Alexandria database"}, "ground_state": {"method": "r²SCAN+rVV10", "program": "our DFT code", "energy_above_hull_meV_per_atom": 21, "magnetic_order": "ferromagnetic"}, "run_times": {"this_property": ["Our DFT code, r²SCAN+rVV10 single point with Bader charges (4 atoms, 432 k-points, spin-polarised): 43 s on 4 vCPUs (Intel Xeon)."]}}